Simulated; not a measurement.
{"formula": "CaAlTaO5", "space_group": "P2_1/c", "property": "Bader charges", "method": {"name": "r²SCAN, with Bader's analysis of the density", "program": "our DFT code", "known_error": "In our tests on over 100 crystals, our DFT code's and VASP's mean charges of an element differed by 0.01 e in the median, and by about 0.3 e at most, in perchlorates, where our DFT code's match a calculation with all the electrons."}, "notes": ["Sites are numbered by element in the order of the structure's list, and are given only where an element's atoms differ by 0.05 e or more.", "A Bader charge is not an oxidation state: in a salt it's usually smaller, and in an alloy it also counts how the atoms share the space.", "Our own script averages the atoms' charges, and gives any maximum of the density on a bond between two like atoms of a non-metal or metalloid to those atoms.", "The values leave out spin–orbit coupling.", "The remaining notes are on the crystal's structure and ground state.", "In a wide-gap oxide of Ti, V, Nb, Ta, Mo or W, the gap in r²SCAN is typically 0 to 15% below the measured edge of absorption, by our tests."], "structure": {"cell": {"a": 6.72, "b": 8.938, "c": 7.65, "beta": 118.71}, "sites": [["Ca", "4e", 0.2484, 0.1675, 0.7486], ["Al", "4e", 0.2503, 0.6835, 0.25], ["Ta", "2a", 0, 0, 0], ["Ta", "2d", 0.5, 0, 0.5], ["O", "4e", 0.0092, 0.7039, 0.6127], ["O", "4e", 0.2209, 0.558, 0.4121], ["O", "4e", 0.2503, 0.0744, 0.2498], ["O", "4e", 0.2781, 0.5582, 0.0867], ["O", "4e", 0.4911, 0.7038, 0.8871]], "relaxed_in": "r²SCAN", "starting_structure": "a calculated one from the Materials Project"}, "values": {"mean_charges_e": {"Ca": 1.65, "Al": 2.56, "Ta": 3.08, "O": -1.46}, "charges_of_unlike_sites_e": {"O1": -1.51, "O2": -1.49, "O3": -1.3, "O4": -1.49, "O5": -1.51}, "mean_basin_volumes_Å3": {"Ca": 12.5, "Al": 3.5, "Ta": 8.8, "O": 15.2}}, "ground_state": {"method": "r²SCAN", "program": "our DFT code", "energy_above_hull_meV_per_atom": 7, "magnetic_order": "none"}, "notes_on_the_results": {"notes": ["The remaining notes are on the crystal's structure and ground state.", "The crystal's structure is within 0.1 Å of space group C2/c."]}, "run_times": {"this_property": ["Our DFT code, r²SCAN single point with Bader charges (32 atoms, 120 k-points): 17 s on 16 vCPUs (AMD EPYC)."]}}